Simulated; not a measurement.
{"formula": "SrZn2Ge2", "space_group": "I4/mmm", "property": "orbital make-up of the electronic states", "method": {"name": "r²SCAN, with Löwdin's projections of the states", "program": "our DFT code", "known_error": "In our tests on 61 crystals, our DFT code and VASP agreed within 0.05 eV on a centre and 1 point on a share nine times in ten, but another choice of orbitals often changes a share by 10 to 60% of itself, and typically moves a centre by 0.1 eV, or by 0.3 for an early metal's d and 0.7 for a metal's p."}, "notes": ["Our DFT code projects the states on free atoms' orbitals, made orthogonal by Löwdin's method, and our own script averages over energy, so counts and shares are approximate.", "A shell's centre is the mean energy of the middle 80% of its filled states, over all its element's atoms, and its marks are the means around their 10% and 90% points. Its count includes its share of the bonds, so a formally empty shell has one too.", "In our tests against measurement (in arXiv:1505.05245 and arXiv:2007.11150), r²SCAN put the d states of Zn and Cd 1.6 to 3.2 eV too high.", "Energies are from the Fermi level, and states are counted down to −17 eV. A shell may have gaps between its marks, so its centre is a mean and needn't be a level. Weight in a distant band can pull a mark far out, and the centre too.", "Densities of states are of both spins, and are converged to about 5%, except beside narrow peaks and in dips. Those at the Fermi level are averaged over about 0.1 eV, so beside a steep edge they take in its tail.", "The rest of the states lies in shells that aren't named, such as most elements' outer s, or in no orbital, as between the atoms. Most metals' empty p shells aren't projected on, so their neighbours' counts and shares take in part of that weight.", "The empty d shell of Sr is projected on for the shares, and not for the counts.", "The d shell of Sr is wide enough to take in part of the neighbours' states, so its weight at the Fermi level can be too high."], "values": {"filled_shells": {"Zn 3d": {"electrons_per_atom": 10.0, "centre_eV": -8.01, "lower_mark_eV": -8.3, "upper_mark_eV": -7.7}, "Ge 4s": {"electrons_per_atom": 1.6, "centre_eV": -9.18, "lower_mark_eV": -11.1, "upper_mark_eV": -3.9}, "Ge 4p": {"electrons_per_atom": 3.8, "centre_eV": -3.32, "lower_mark_eV": -7.1, "upper_mark_eV": -1.1}}, "states_at_the_fermi_level_per_eV_per_atom": 0.17, "mean_states_per_eV_per_atom_in_ranges_from_the_fermi_level": {"−1.5 to 0 eV": 0.23, "−0.3 to 0 eV": 0.17, "0 to 0.3 eV": 0.17, "0 to 1.5 eV": 0.33}, "shares_at_the_fermi_level_percent": {"Ge 4p": 44, "Sr 4d": 17, "Ge 4s": 7, "Zn 3d": 2, "the rest": 30}, "states_at_the_fermi_level_per_eV_per_atom_of_its_element": {"Sr 4d": 0.14, "Zn 3d": 0.008, "Ge 4s": 0.029, "Ge 4p": 0.18}}, "structure": {"cell": {"a": 4.393, "c": 10.499}, "sites": [["Sr", "2a", 0, 0, 0], ["Zn", "4d", 0, 0.5, 0.25], ["Ge", "4e", 0, 0, 0.3795]], "relaxed_in": "r²SCAN", "starting_structure": "a calculated one from the Materials Project"}, "ground_state": {"method": "r²SCAN", "program": "our DFT code", "energy_above_hull_meV_per_atom": 0, "magnetic_order": "none"}, "notes_on_the_results": {"notes": ["Within 1.5 eV of the Fermi level the density of states, per eV and atom and averaged over about 0.1 eV, is highest (0.48) at +0.55 eV. Within 1.5 eV of the Fermi level it is lowest (0.15) at −0.45 eV."]}, "run_times": {"this_property": ["Our DFT code, r²SCAN single point with density of states, 2 runs (5 atoms, 9×9×9 k-mesh, 16×16×16 k-mesh for the density of states): 22 to 32 s each on 4 vCPUs.", "Of these, the runs added for the analysis of the shells used 2.1 vCPU-minutes.", "Of these, the runs added for the analysis of the Fermi level used 88 vCPU-seconds."]}}